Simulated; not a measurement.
{"formula": "K3Cu(CN)4", "space_group": "R3c", "property": "elastic stiffness", "method": {"name": "r²SCAN, from the stresses under strains of about 1% with the atoms relaxed, at 0 K", "program": "dft", "known_error": "In our tests of r²SCAN on semiconductors and insulators without moments, the bulk modulus was typically 6% from the measured one (167 crystals), and the shear modulus 4%, mostly too high (57)."}, "notes": ["The constants are the independent ones, in Voigt's notation, with x along a and y in the plane of a and b.", "The first three moduli are a polycrystal's, as Hill's means of Reuss's and Voigt's bounds, and they give the sound speeds and the Debye temperature. The hydrostatic bulk modulus is a single crystal's, in the limit of zero pressure. The minimum conductivity is Cahill's estimate of what vibrations alone would carry in the same solid fully disordered, at high temperature, and isn't the crystal's.", "An elastically stable crystal can still have unstable vibrations.", "The remaining notes are on the crystal's structure and ground state.", "The gap in r²SCAN is typically 20 to 30% too narrow, by our tests."], "structure": {"cell": {"a": 9.64, "c": 17.042}, "sites": [["K", "18b", 0.044, 0.4275, 0], ["Cu", "6a", 0, 0, 0.0567], ["C", "6a", 0, 0, 0.1712], ["C", "18b", 0.0171, 0.1971, 0.5198], ["N", "6a", 0, 0, 0.2399], ["N", "18b", 0.0107, 0.3803, 0.1684]], "relaxed_in": "r²SCAN", "starting_structure": "a calculated one from the Materials Project"}, "values": {"bulk_modulus_GPa": 18.5, "shear_modulus_GPa": 7.0, "young_modulus_GPa": 18.6, "poisson_ratio": 0.33, "elastically_stable": true, "elastic_constants_GPa": {"C11": 26.0, "C12": 10.8, "C13": 15.4, "C33": 36.4, "C44": 6.3, "C14": 1.4}, "density_g_per_cm3": 2.07, "hydrostatic_bulk_modulus_GPa": 18.0, "bulk_modulus_bounds_GPa": [18.0, 19.1], "shear_modulus_bounds_GPa": [6.8, 7.2], "universal_anisotropy_index": 0.33, "bulk_over_shear_modulus": 2.66, "young_moduli_along_x_y_z_GPa": [18.1, 18.1, 23.5], "linear_compressibilities_along_x_y_z_per_TPa": [24.3, 24.3, 6.93], "longitudinal_sound_speed_km_per_s": 3.67, "transverse_sound_speed_km_per_s": 1.84, "mean_sound_speed_km_per_s": 2.06, "debye_temperature_K": 230, "minimum_lattice_thermal_conductivity_W_per_m_K": 0.57}, "measured": ["Measured: density 2.03 g/cm³."], "ground_state": {"method": "r²SCAN", "program": "dft", "energy_above_hull_meV_per_atom": 44, "magnetic_order": "none"}, "run_times": {"this_property": ["r²SCAN relaxation in a fixed cell for the elastic constants, 5 runs (24 atoms, 50 k-points): from 9 s (2 steps) to 34 s (5 steps) on 16 vCPUs (AMD EPYC), summing to 2.1 min."]}}